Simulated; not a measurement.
{"formula": "Ca2Pd2Bi", "space_group": "Immm", "property": "optical response and colour of a metal", "method": {"name": "r²SCAN", "program": "dft", "known_error": "In our tests on 21 metals, its reflectance near 633 nm missed the measured one by 4 percentage points in the median, but by 19 to 28 in copper, TiN and AuAl₂, and in an earlier test by 38 in VN."}, "notes": ["The spectrum is that of independent particles, without local fields or spin–orbit coupling. The free electrons' damping isn't calculated, but taken as 0.1 eV. The transitions between bands are smeared by 0.1 eV, and their lifetimes, which would smooth peaks and dips, are left out.", "A reflectance is a flat surface's at normal incidence, and the colour is that of its mirror reflection in daylight. They and ε are means over polarisations. The film is free-standing and has that mean ε, and the sunlight is AM1.5G. The sphere is far smaller than the wavelength, and a value for a range is a mean over photon energy.", "The lowest plasmon is taken as the first energy at which ε₁ rises through zero with an ε₂ under 2, or under 5 if that zero is sharp. The strongest peak of energy loss can lie far higher. Over 8 eV ε₁ often grazes zero, so the plasmon can be many eV wide, and another zero could have counted. Its energy hasn't been tested against measurement."], "values": {"unscreened_plasma_energy_of_free_electrons_eV": 3.76, "least_unscreened_plasma_energy_over_polarisations_eV": 0.65, "polarisation_of_plasmon_and_onset": "along a", "lowest_plasmon_eV": 10.88, "interband_onset_eV": null, "reflectance_percent": {"450 nm": 43, "550 nm": 51, "633 nm": 52, "650 nm": 51}, "permittivity_at_633_nm": {"ε1": 2.6, "ε2": 18}, "interband_ε2": {"0.5 eV": 9.7, "0.75 eV": 9.3, "1 eV": 12, "1.25 eV": 15, "1.5 eV": 20, "2 eV": 18, "3 eV": 8.3, "5 eV": 6.6}, "colour_CIELAB": {"L*": 77, "a*": -2, "b*": 8, "C*": 8}, "sunlight_absorbed_by_an_opaque_piece_percent": 48, "daylight_through_a_10_nm_film_percent": 27, "width_of_hyperbolic_range_eV": 1.03, "absorption_of_a_small_sphere_in_water_um2_per_um3": {"400 to 700 nm": 20, "700 to 1350 nm": 6.5}, "mean_interband_ε2_from_800_to_2500_nm": 13}, "structure": {"cell": {"a": 4.613, "b": 5.918, "c": 8.608}, "sites": [["Ca", "4i", 0, 0, 0.2981], ["Pd", "4g", 0, 0.2742, 0], ["Bi", "2b", 0, 0.5, 0.5]], "relaxed_in": "r²SCAN", "starting_structure": "a calculated one from the Alexandria database"}, "ground_state": {"method": "r²SCAN", "program": "dft", "energy_above_hull_meV_per_atom": 48, "magnetic_order": "none"}, "notes_on_the_results": {"notes": ["The free electrons' plasma energy is 3.76 eV (5.7 along a, 3.1 along b and 0.7 along c). The plasmon is given for light polarised along a, where the crystal conducts best. That polarisation's ε₁ first rises through zero at 1.46 eV, but with an ε₂ of 5.2 that is too damped to count as a plasmon. The lowest zero that is sharp, or has little loss, is the plasmon at 10.88 eV.", "Up to 8 eV, the mean ε₂ of the transitions between bands has a local peak of 24 at 1.6 eV. For light polarised along a, the ε₂ of the transitions between bands is already over 1 at 0.3 eV, the lowest energy that is looked at, so no onset is given. A clear window, in which it stays under 1 just above the plasmon, is looked for only where the plasmon lies under 5 eV.", "At 633 nm, by axis, ε is 8.3 + 14i along a, 6.3 + 24i along b and −6.7 + 15i along c. Depending on the polarisation, it reflects 42% along a, 53% along b and 60% along c, a contrast of 17 points by the unrounded values.", "Between 0.5 and 5 eV, a small sphere of it in water absorbs with its most prominent peak at 1.37 eV, where its cross-section for each volume is 14 μm² per μm³ and ε is −3.8 + 4.3i for the polarisation that absorbs most. By 5 eV that cross-section has risen further, to 77. The sphere's plasmon needs ε₁ near −3.5 and a small ε₂.", "From 0.3 eV, the lowest energy that is looked at, to 1.33 eV the crystal is hyperbolic: ε₁ is negative for one polarisation and positive for another, and in both larger in size than ε₂. The loss matters least at 0.87 eV, where ε is −36 + 11i along a, 15 + 15i along b and 30 + 9.0i along c. Its upper end is set by the positive ε₁, and just beyond it ε is 28 + 28i along c."]}, "run_times": {"this_property": ["r²SCAN single point with independent-particle optics (5 atoms, 576 k-points, 288-point k-mesh for the optics, 90 bands, k·p interpolation between the k-points): 64 s on 4 vCPUs (AMD EPYC)."]}}